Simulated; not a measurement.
{"formula": "FeV2O5", "space_group": "Cmcm", "property": "relaxed structure and formation energy", "method": {"name": "r²SCAN+U (U = 2.5 eV on Fe and 1 eV on V)", "program": "dft", "known_error": "On oxides and halides with a U in our tests, it missed measured formation enthalpies by 0.03 eV per atom and volumes by 1% on average. Its competing phases and elements may have used any of our builds. Put on one zero, their energies agreed within 0.13 meV per atom in nine of ten, but about one magnetic run in fifty ended in another state."}, "notes": ["A learned potential took the relaxation's first steps, and DFT finished it. No distortion of lower symmetry was looked for, except any that an order of spins or orbitals brings, so the crystal may be unstable against one.", "The hull is built from a list of measured and predicted phases of these elements, in the same method. Most of those were relaxed by a learned potential and then loosely by DFT, which in a few left the potential's cell as it was.", "The energies of the metals with a U, and of O₂, F₂ and Cl₂, each have a shift that is fitted to measured formation enthalpies.", "A label such as O1 counts that element's sites, in the structure's order.", "The formation energy is relative to Fe's fitted energy, V's fitted energy and O₂'s fitted energy.", "Our list of phases has no other structure of this formula, so none was compared.", "Its gap is called direct or indirect in the zone of the magnetic cell, which is twice as large as the crystal's primitive cell and folds its bands.", "In our tests on oxides, the gap in r²SCAN with a U missed measured ones by 0.5 eV on average, and was about as often too wide as too narrow.", "r²SCAN+U can choose the wrong magnetic order, or give one to a crystal that really has none."], "caution": "Some of these results are doubtful; see the notes after them.", "values": {"formation_energy_eV_per_atom": -2.229, "energy_above_hull_meV_per_atom": 25, "band_gap_eV": 0.33, "gap_is_direct": false, "least_direct_gap_eV": 0.44, "density_g_per_cm3": 4.41, "volume_Å3_per_atom": 11.19, "magnetic_order": "antiferromagnetic", "kind_of_order_is_decided_in_this_method": true, "net_moment_μB_per_formula_unit": 0.0, "dimensions_of_bonding": 3, "is_polar": false, "nearest_neighbours_Å": {"V–O": 1.87, "Fe–O": 1.96}, "neighbours": {"Fe": "6 O (2 at 1.96, 2 at 1.97 and 2 at 2.18 Å)", "V": "6 O (4 at 1.87 to 1.91 and 2 at 2.15 Å) [VO₆ octahedron, uneven bonds, angles 79 to 104°]", "O1": "2 Fe at 1.97 Å and 2 V at 2.15 Å", "O2": "2 V at 1.87 and 1.90 Å and 1 Fe at 1.96 Å", "O3": "3 V (2 at 1.91 and 1 at 2.15 Å, the nearest two 148° apart) and 1 Fe at 2.18 Å"}, "shortest_distances_of_other_pairs_Å": {"V–V": 2.85, "Fe–V": 3.13, "Fe–Fe": 3.67}, "lowest_mixture_of_other_formulas": [{"formula": "V5O9", "space_group": "P-1", "share_of_atoms": 0.438, "formation_energy_eV_per_atom": -2.498}, {"formula": "Fe2O3", "space_group": "R-3c", "share_of_atoms": 0.312, "formation_energy_eV_per_atom": -1.703, "structure_is_from": "the Materials Project"}, {"formula": "V3O5", "space_group": "P-1", "share_of_atoms": 0.25, "formation_energy_eV_per_atom": -2.519, "structure_is_from": "the Materials Project"}], "energy_above_that_mixture_meV_per_atom": 25}, "structure": {"cell": {"a": 3.667, "b": 9.763, "c": 10.008}, "sites": [["Fe", "4c", 0, 0.193, 0.25], ["V", "8f", 0, 0.1337, 0.5577], ["O", "4c", 0, 0.7681, 0.25], ["O", "8f", 0, 0.0488, 0.1133], ["O", "8f", 0, 0.3134, 0.067]], "relaxed_in": "r²SCAN+U (U = 2.5 eV on Fe and 1 eV on V)", "before_relaxation": {"source": "a calculated one from the Open Quantum Materials Database", "space_group": "Cmcm", "cell": {"a": 3.723, "b": 9.795, "c": 9.989}, "sites": [["Fe", "4c", 0, 0.1905, 0.25], ["V", "8f", 0, 0.1361, 0.5601], ["O", "4c", 0, 0.7654, 0.25], ["O", "8f", 0, 0.05, 0.1155], ["O", "8f", 0, 0.3155, 0.0687]]}}, "notes_on_the_results": {"notes": ["Through its 6 O, Fe shares edges with 6 V, and corners with 2 Fe (Fe–O–Fe 136°) and 2 V. Through its 6 O, V shares edges with 3 Fe and 3 V, and corners with 1 Fe and 3 V (V–O–V 127 to 148°).", "Occupations of the d shells' natural orbitals, out of 1 for each spin, with U = 2.5 eV on Fe and 1 eV on V: Fe, majority 1.00 × 2, 0.99 × 3 and minority 0.26, 0.25, 0.14, 0.08 × 2; V, majority 0.97, 0.63, 0.30, 0.26, 0.20 and minority 0.25 × 2, 0.16, 0.12, 0.09.", "The electrons with a U may settle in several states, and this is the lowest that a search found in this cell."]}, "run_times": {"relaxation_and_ground_state": ["The learned potential PET-OMat, first guess at the structure, which DFT may not use (16 atoms): 13 s on 4 vCPUs (AMD EPYC).", "r²SCAN+U single point, 2 runs (16 atoms, 48 k-points, spin-polarised): 30 s to 1.8 min each on 4 vCPUs (AMD EPYC).", "r²SCAN+U search for the lowest filling of the orbitals, 2 runs (spin-polarised, light settings): 24 s (32 atoms, 8 k-points) and 5.7 min (16 atoms, 24 k-points) on 4 vCPUs (AMD EPYC).", "r²SCAN+U single point, 24 runs: from 10 s (16 atoms, 96 k-points, light settings) to 98 s (16 atoms, 48 k-points, spin-polarised) on 4 vCPUs (AMD EPYC), summing to 12 min.", "r²SCAN+U single point, 15 runs (spin-polarised): from 10 s (32 atoms, 48 k-points, light settings) to 65 s (32 atoms, 264 k-points) on 16 vCPUs, summing to 4.6 min.", "r²SCAN+U relaxation, 7 runs (spin-polarised): from 30 s (16 atoms, 240 k-points, 7 steps) to 2.5 min (32 atoms, 264 k-points, 6 steps) on 16 vCPUs (AMD EPYC), summing to 7.2 min.", "r²SCAN+U single point with band energies, 2 runs (32 atoms, 120 k-points, spin-polarised): 26 s (bands at 10 k-points) and 52 s (bands at 107 k-points) on 16 vCPUs (AMD EPYC).", "Together these used 4.9 vCPU-hours."]}}